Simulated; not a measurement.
{"formula": "C6H16F2N2O6SU", "space_group": "P-1", "property": "Bader charges", "method": {"name": "r²SCAN+rVV10, with Bader's analysis of the density", "program": "our DFT code", "known_error": "In our tests on over 100 crystals, our DFT code's and VASP's mean charges of an element differed by 0.01 e in the median, and by about 0.3 e at most, in perchlorates, where our DFT code's match a calculation with all the electrons."}, "notes": ["Sites are numbered by element in the order of the structure's list, and are given only where an element's atoms differ by 0.05 e or more.", "A Bader charge is not an oxidation state: in a salt it's usually smaller, and in an alloy it also counts how the atoms share the space.", "Our own script averages the atoms' charges, and gives any maximum of the density on a bond between two like atoms of a non-metal or metalloid to those atoms.", "The values leave out spin–orbit coupling.", "The remaining notes are on the crystal's structure and ground state.", "The gap in r²SCAN+rVV10 is typically 20 to 30% too narrow, by our tests.", "With spin–orbit coupling a gap in r²SCAN+rVV10 is usually too narrow, so it needn't be nearer the real one than the gap without."], "values": {"mean_charges_e": {"N": -1.15, "H": 0.21, "U": 3.15, "C": 0.11, "O": -1.24, "S": 4.08, "F": -0.76}, "charges_of_unlike_sites_e": {"H1": 0.03, "H2": 0.52, "H3": 0.51, "H4": 0.51, "H5": 0.03, "H6": 0.51, "H7": 0.01, "H8": 0.04, "H9": 0.48, "H10": 0.05, "H11": 0.0, "H12": 0.03, "H13": 0.04, "H14": 0.52, "H15": 0.04, "H16": 0.06, "C1": 0.31, "C2": 0.01, "C3": 0.32, "C4": 0.01, "C5": 0.0, "C6": 0.01, "O1": -1.42, "O2": -1.4, "O3": -0.91, "O4": -1.39, "O5": -1.42, "O6": -0.93}, "mean_basin_volumes_Å3": {"N": 12.0, "H": 5.0, "U": 14.3, "C": 7.8, "O": 16.4, "S": 3.5, "F": 14.4}}, "structure": {"cell": {"a": 6.823, "b": 9.692, "c": 9.899, "alpha": 72.86, "beta": 86.17, "gamma": 78.25}, "sites": [["N", "2i", 0.0051, 0.1128, 0.3214], ["N", "2i", 0.1499, 0.6275, 0.2668], ["H", "2i", 0.0174, 0.0155, 0.1589], ["H", "2i", 0.015, 0.7828, 0.6653], ["H", "2i", 0.0798, 0.54, 0.3125], ["H", "2i", 0.1018, 0.9406, 0.6199], ["H", "2i", 0.1135, 0.3196, 0.1113], ["H", "2i", 0.0888, 0.7099, 0.3124], ["H", "2i", 0.1307, 0.1505, 0.8917], ["H", "2i", 0.1505, 0.5701, 0.0811], ["H", "2i", 0.1432, 0.0556, 0.3593], ["H", "2i", 0.2013, 0.3207, 0.866], ["H", "2i", 0.2357, 0.8721, 0.0636], ["H", "2i", 0.2846, 0.1574, 0.1104], ["H", "2i", 0.2777, 0.7018, 0.8435], ["H", "2i", 0.3009, 0.5923, 0.2893], ["H", "2i", 0.3324, 0.8782, 0.8151], ["H", "2i", 0.4169, 0.7158, 0.0609], ["U", "2i", 0.3998, 0.1982, 0.5373], ["C", "2i", 0.0173, 0.8726, 0.8315], ["C", "2i", 0.098, 0.2515, 0.9245], ["C", "2i", 0.1183, 0.6727, 0.111], ["C", "2i", 0.1317, 0.2169, 0.0826], ["C", "2i", 0.2344, 0.8041, 0.8734], ["C", "2i", 0.2628, 0.7703, 0.0323], ["O", "2i", 0.0887, 0.5899, 0.693], ["O", "2i", 0.2533, 0.4341, 0.5544], ["O", "2i", 0.3294, 0.2629, 0.3561], ["O", "2i", 0.3334, 0.673, 0.517], ["O", "2i", 0.44, 0.4781, 0.7335], ["O", "2i", 0.5126, 0.8738, 0.2848], ["S", "2i", 0.2818, 0.5427, 0.629], ["F", "2i", 0.0928, 0.1705, 0.6131], ["F", "2i", 0.3272, 0.969, 0.5192]], "relaxed_in": "r²SCAN+rVV10", "starting_structure": "a measured one from the Crystallography Open Database"}, "ground_state": {"method": "r²SCAN+rVV10", "program": "our DFT code", "energy_above_hull_meV_per_atom": 84, "magnetic_order": "none"}, "notes_on_the_results": {"notes": ["The basins leave out 4% of the cell, where the density is under 0.001 electrons per bohr³."]}, "run_times": {"this_property": ["Our DFT code, r²SCAN+rVV10 single point with Bader charges (68 atoms, 72 k-points): 69 s on 16 vCPUs (AMD EPYC)."]}}